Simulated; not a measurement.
{"formula": "Tl3PaS4", "space_group": "Cmmm", "property": "refractive index and optical absorption", "method": {"name": "r²SCAN with spin–orbit coupling, by independent particles, with the shift that would give HSE06's gap without the coupling, and without excitons, local fields or phonons", "program": "dft", "known_error": "In our tests it missed 15 measured gaps of compounds of Tl, Pb or Bi by 0.4 eV on average, mostly too low, and eight refractive indices were 4% too high."}, "notes": ["Each transition is smeared by 0.1 eV, which limits how well an onset is placed.", "r²SCAN misplaces the f levels of Pa, so the transitions from or to them are unreliable.", "The remaining notes are on the crystal's structure and ground state.", "Few compounds of Pa have been made, so a missing competing phase is likelier than usual.", "The ground state's two gaps alone don't show whether spin–orbit coupling has inverted the bands.", "Without spin–orbit coupling, a narrow gap in r²SCAN+rVV10 of a compound of Sb, Te, Hg or Tl can be too wide as well as too narrow.", "With spin–orbit coupling a gap in r²SCAN+rVV10 is usually too narrow, unless the bands are inverted, so it needn't be nearer the real one than the gap without."], "caution": "Some of these results are doubtful; see the notes after them.", "structure": {"cell": {"a": 8.913, "b": 12.277, "c": 4.118}, "sites": [["Tl", "2a", 0, 0, 0], ["Tl", "4f", 0.25, 0.25, 0.5], ["Pa", "2b", 0.5, 0, 0], ["S", "4h", 0.2972, 0, 0.5], ["S", "4i", 0, 0.2926, 0]], "relaxed_in": "r²SCAN+rVV10", "starting_structure": "a calculated one from the Open Quantum Materials Database"}, "values": {"refractive_index_at_long_wavelengths": 2.78, "electronic_permittivity": 7.75, "refractive_index_at_589_nm": 3.15, "refractive_index_at_589_nm_by_polarisation": {"along a": 3.1, "along b": 3.27, "along c": 3.07}, "birefringence_at_long_wavelengths": 0.132, "birefringence_at_589_nm": 0.202, "abbe_number": null, "onset_of_direct_absorption_at_1_per_μm_eV": 1.82, "onset_above_band_gap_eV": 0.96, "onset_of_direct_absorption_at_10_per_μm_eV": 2.82, "direct_absorption_at_589_nm_per_μm": 2.9, "efficiency_of_an_ideal_solar_cell_0.5_μm_thick_by_direct_absorption_percent": 11.9}, "ground_state": {"method": "r²SCAN+rVV10", "program": "dft", "energy_above_hull_meV_per_atom": 0, "magnetic_order": "none"}, "notes_on_the_results": {"notes": ["Every transition is moved up by 0.62 eV, which without the coupling would make the least direct gap 1.56 eV, as in HSE06. The coupling narrows r²SCAN's least direct gap by 0.25 eV, to 0.68 eV, which the shift makes 1.31 eV. It narrows r²SCAN's band gap by 0.22 eV, and the same change turns the 1.08 eV in HSE06 into 0.86 eV.", "Direct absorption that is under 1 per μm, but can still matter in a thick piece, begins at the least direct gap of 1.31 eV.", "Some polarisation reaches 1 per μm at 1.75 eV, and at 1.93 eV all of them do, a spread of 0.18 eV. By axis, it is first reached at 1.93 eV along a, 1.80 eV along b and 1.75 eV along c.", "Up to 8 eV, the mean ε₂, smoothed by 0.1 eV, has a peak of 14 at 4.8 eV.", "Light of 589 nm lies above the direct gap, so the index there is the real part of a complex one, which we haven't tested and which can change fast with the wavelength. The mean index rises by 0.1361 from 656 to 486 nm, for an Abbe number of 15.8, which doesn't count, since the crystal absorbs at or near those wavelengths.", "Sunlight (AM1.5G) offers 52.2 mA/cm² above the band gap of 0.86 eV, of which a film 500 nm thick on a mirror, with no reflection at its front, absorbs 23.4 by direct transitions. With only the radiative loss of a perfect absorber with that gap, a film's efficiency would be 11.9%. With so indirect a gap a real film also absorbs with a phonon's help, as silicon does, and could be far more efficient.", "Without the coupling, by the same functional and shift, absorption would reach 1 per μm at 1.98 eV, which is 0.90 eV above its band gap of 1.08 eV; the spread between polarisations would be 0.32 eV; at 589 nm the absorption would be 2.1 per μm and the index 3.09; a film's efficiency would be 12.1%."]}, "run_times": {"this_property": ["r²SCAN single point, 2 runs (8 atoms): 5 s (54 k-points) and 7 s (168 k-points) on 4 vCPUs (AMD EPYC).", "r²SCAN single point with band energies (8 atoms, 96 k-points, bands at 119 k-points): 8 s on 16 vCPUs (AMD EPYC).", "r²SCAN single point with band energies (8 atoms, 96 k-points, bands at 32 k-points): 9 s on 4 vCPUs (AMD EPYC).", "HSE06 single point with band energies (8 atoms, 105 k-points, bands at 7 k-points): 1.9 min on 16 vCPUs (Intel Xeon).", "r²SCAN+SOC single point with band energies (8 atoms, 72 k-points, with a search for the band edges over many further k-points): 11 s on 16 vCPUs (AMD EPYC).", "r²SCAN+SOC ground state and band symmetries (8 atoms, 96 k-points): 34 s on 16 vCPUs (AMD EPYC).", "r²SCAN+SOC single point with independent-particle optics (8 atoms, 150 k-points, 4,050-point k-mesh for the optics, 106 empty bands): 20 min on 32 vCPUs (Intel Xeon).", "r²SCAN single point with independent-particle optics (8 atoms, 150 k-points, 4,050-point k-mesh for the optics, 91 bands): 50 s on 16 vCPUs (AMD EPYC).", "r²SCAN single point with independent-particle optics (8 atoms, 144 k-points, 72-point k-mesh for the optics, 91 bands, k·p interpolation between the k-points): 65 s on 4 vCPUs (Intel Xeon).", "Together these used 12 vCPU-hours."]}}